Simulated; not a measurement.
{"formula": "MgSiN2", "space_group": "Pna2_1", "property": "point defect", "of": {"defect": "Fe on Mg's site"}, "method": {"name": "r²SCAN supercell at one k-point, searched from several starting structures in PBEsol, relaxed in VASP, given its energies by single points in our DFT code, corrected for its size, and set against HSE06's band edges", "program": "VASP 6.6.1 for the supercells' structures, with our DFT code for their energies, our DFT code for the band edges and the permittivity, and pydefect 0.10.1 for the correction", "known_error": "Twenty-nine levels of Ti to Cu, nearly all in tetrahedral semiconductors, were 0.2 eV from measured ones on average, but both in gaps of over 3.5 eV were 0.8 too high; formation energies were 0.5 eV off for Schottky and Frenkel pairs, nearly all in halides, and a like calculation of neutral oxygen vacancies was 0.8 eV off. All those tests but the oxygen vacancies' had VASP's energies for the supercells, and not our DFT code's. The cells weren't relaxed again in our DFT code, which would usually change the energies only slightly. A capture's relaxation and emission peak are more sensitive to that."}, "notes": ["Charges from +4 to −4 were calculated, in a supercell of 64 atoms whose images lie 9.7 Å apart. There, at one mean-value k-point, away from Γ, VASP relaxed 43 defect structures with PBEsol, and then, with r²SCAN, the best at each charge that the defect held. A relaxation stops, often at its first step in the second functional, once it is predicted to gain under 4 meV more in the first or 8 meV in the second, and that gain is counted. One that runs out of steps may have up to 50 meV left. The size correction (after Kumagai and Oba) uses a static permittivity of 7.5 to 9.3 by axis.", "Where Fe has a partly filled d or f shell, its levels are less sure, since r²SCAN misplaces such a shell.", "An electron that might trap itself beside it wasn't sought. Only the nearest neighbours are listed, so longer bonds may be left out. HSE06 often makes so wide a gap too narrow, by a few tenths of an eV or, in the widest, by over 2 eV, so levels may lie further from one edge or both than is given, and one just inside the true gap may be missed. The edges' error also passes into the formation energies of charged states, and of those with a shallow or localised carrier.", "The remaining notes are on the crystal's structure and ground state.", "The gap in r²SCAN is typically 20 to 30% too narrow, by our tests."], "caution": "Some of these results are doubtful; see the notes after them.", "values": {"host_band_gap_eV": 5.53, "stable_charges": [1, 0, -1], "transition_levels": [{"charges": "+1/0", "above_valence_band_eV": 2.13, "below_conduction_band_eV": 3.4}, {"charges": "0/-1", "above_valence_band_eV": 4.34, "below_conduction_band_eV": 1.19}], "formation_energy_with_fermi_level_at_valence_band_top_eV": {"+2": -1.09, "+1": -1.23, "0": 0.9, "-1": 5.24, "-2": 11.19}, "formation_energy_with_fermi_level_in_mid_gap_eV": 0.9, "growth_for_these_energies": {"favours_the_defect": "most", "chemical_potentials_from_elements_at_0_K_eV": {"Fe": 0.0, "Mg": -1.8}, "in_equilibrium_with": ["elemental Fe", "N₂ gas at 1000 K and 1 bar", "solid Si₃N₄ from the Materials Project"]}, "unpaired_electrons": {"+1": 5, "0": 4, "-1": 3}, "capture_of_a_carrier": {"charge_before": 1, "captures": "electron", "zero_phonon_line_eV": 3.4, "relaxation_energy_eV": 0.64, "mean_phonon_energy_meV": 85, "huang_rhys_factor": null, "classical_barrier_to_nonradiative_capture_eV": null, "emission_peak_if_radiative_eV": 2.76, "emission_width_at_300_K_eV": 0.57}}, "structure": {"cell": {"a": 5.271, "b": 6.454, "c": 4.985}, "sites": [["Mg", "4a", 0.0846, 0.1228, 0], ["Si", "4a", 0.0701, 0.6255, 0.0124], ["N", "4a", 0.0484, 0.5953, 0.3594], ["N", "4a", 0.1094, 0.1557, 0.423]], "relaxed_in": "r²SCAN", "starting_structure": "a calculated one from the Materials Project"}, "ground_state": {"method": "r²SCAN", "program": "our DFT code", "energy_above_hull_meV_per_atom": 0, "magnetic_order": "none"}, "notes_on_the_results": {"notes": ["Aligned by the mean electrostatic potential, HSE06's valence-band top lies 0.67 eV below r²SCAN's, and its conduction-band bottom 0.09 eV above r²SCAN's, whose gap is 4.78 eV with the supercell's settings. Unless it is said below, a deep level stays put while those edges move, so its depth changes by that edge's shift.", "The formation energies and levels are from single points in our DFT code with r²SCAN, at the same k-point, on the structures that VASP relaxed: the perfect cell's and the defect's at charges of +2, +1, 0, −1, −2, −3 and −4. The elements' energies are our DFT code's too, as the chemical potentials are. The structures, the spins, the orbitals that decide which states count and the relaxation that follows a capture are VASP's. So are r²SCAN's own gap and band edges above. Any other structure's energy is VASP's, plus the two codes' difference at the nearest of those charges.", "At a charge of 0, with four unpaired electrons and 93% of the atoms' spin on one Fe, it has 4 N at 2.06 to 2.14 Å, where Mg had 4 N at 2.07 to 2.12 Å. At a charge of −1, with three unpaired electrons and 97% of the atoms' spin on one Fe, it has 4 N at 2.13 to 2.17 Å, where Mg had 4 N at 2.07 to 2.12 Å. At a charge of +1, with five unpaired electrons and 86% of the atoms' spin on one Fe, it has 4 N at 1.97 to 2.03 Å, where Mg had 4 N at 2.07 to 2.12 Å.", "At a charge of +1 the defect can capture an electron from the conduction-band bottom, which frees 3.40 eV. The atoms then move, by 0.9 amu^½ Å in mass-weighted distance, and give 0.64 eV to phonons, so the emission peaks at 2.76 eV. Of that relaxation, 0.27 eV is the correction for the cell's size, mostly for the ions' polarisation beyond it. The motion and its forces are only those within the cell. By the forces that set off that motion, the phonons' mean energy is 85 meV. That makes the band 0.55 eV wide at half its height in the cold, and 0.57 eV at 300 K. The classical barrier to capture and the Huang–Rhys factor are too sensitive to the small forces that were left on the initial structure to be given. Any error in HSE06's gap passes into these energies. Stiff modes rule the phonons' mean energy, so a Huang–Rhys factor made from it would be a lower bound. This isn't the light of a transition within Fe's own d or f shells, which wasn't calculated. In our tests in GaN, this method's emission peaks were 0.15 to 0.9 eV too low.", "With the Fermi level at the valence-band top, the formation energy is 17.54 eV at a charge of −3 and 24.35 eV at −4. By these runs those charges are never stable, and in a larger cell the defect may not keep them.", "N₂ is taken as no richer than at 1000 K and 1 bar, and all else is at 0 K. With the Fermi level less than 1.23 eV above the valence-band top, or less than 0.29 eV below the conduction-band bottom, its energy is below zero, so it would form until it had pushed the Fermi level back.", "The remaining notes are on the crystal's structure and ground state.", "Learned potentials relaxed some other structures of this formula and put them higher, and DFT didn't calculate them, so one may still be lower."]}, "run_times": {"this_property": ["Our DFT code, r²SCAN single point, 9 runs: from 8 s (16 atoms, 72 k-points) to 2.5 min (64 atoms, 1 k-point, spin-polarised) on 4 vCPUs (Intel Xeon), summing to 8.6 min.", "Our DFT code, HSE06 single point with band energies (16 atoms, 36 k-points, bands at 1 k-point): 19 s on 16 vCPUs (AMD EPYC).", "Our DFT code, r²SCAN single point with band energies (16 atoms, 108 k-points, bands at 4 k-points): 9 s on 4 vCPUs (AMD EPYC).", "Our DFT code, r²SCAN DFPT Γ-point phonons, permittivity and Born charges with their ground state (16 atoms, 72 k-points, 288-point k-mesh for the field's response in a reduced basis): 4.5 min on 16 vCPUs (AMD EPYC).", "pydefect, finite-size charge corrections, 50 runs: 2 s each on 4 vCPUs, summing to 1.7 min.", "Its runs, timed or not, include those on the perfect crystal, and any on an element, but not those behind its hull of competing phases."]}}